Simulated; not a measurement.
{"material": "amorphous La₇₀Ta₃₀ oxide", "nominal_atomic_percent": {"La": 25.0, "O": 64.29, "Ta": 10.71}, "how_its_cells_were_made": "The learned potential PET-MAD-S 1.6 cooled 6 melts of about 101 atoms (starting temperature 4300 to 4500 K) at 95 to 99 K/ps, with its pressure corrected to DFT's, to 45% of their starting temperature, and then to 300 K in a few ps. VASP, in r²SCAN+rVV10 without spin, then relaxed each glass's atoms and volume at 0 K. Springs kept the hot anions from pairing. So fast a quench leaves more disorder than a real glass has, and the composition may really crystallise or unmix.", "cell": "Number 2 of 6. One cell's values scatter about the glass's.", "atoms_in_the_cell": {"La": 25, "O": 65, "Ta": 11}, "structure": {"method": "A learned potential's quench, last relaxed in r²SCAN+rVV10 by our DFT code.", "cubic_cell_side_angstrom": 11.594, "positions_angstrom": {"La": [[2.45, 6.44, 9.86], [3.68, 0.08, 6.67], [1.91, 3.66, 4.82], [11.25, 3.72, 10.33], [7.72, 6.35, 1.5], [1.88, 11.29, 10.64], [9.95, 7.86, 4.1], [2.69, 3.24, 0.93], [3.74, 8.62, 1.24], [0.29, 1.7, 7.4], [7.25, 6.34, 6.38], [5.52, 3.12, 5.22], [5.23, 0.49, 0.05], [11.09, 5.89, 7.31], [9.38, 3.56, 5.02], [11.36, 7.37, 0.27], [7.72, 3.02, 0.15], [7.51, 2.2, 8.12], [9.54, 11.28, 5.82], [3.6, 7.43, 6.44], [6.11, 9.34, 3.6], [9.62, 8.95, 9.07], [3.66, 3.13, 8.8], [5.42, 8.89, 9.65], [11.52, 0.55, 2.29]], "O": [[3.87, 4.49, 10.94], [0.4, 11.55, 5.81], [7.1, 1.2, 1.44], [1.96, 7.76, 0.31], [8.2, 8.63, 2.44], [9.8, 1.4, 3.77], [7.17, 6.77, 10.53], [7.48, 9.34, 8.55], [0.05, 3.88, 6.21], [1.93, 10.73, 3.55], [3.13, 8.5, 8.7], [5.18, 10.64, 8.12], [10.23, 11.31, 8.52], [1.47, 7.07, 7.59], [6.23, 4.77, 0.55], [3.25, 1.69, 10.58], [2.13, 0.42, 1.26], [8.72, 10.84, 10.72], [8.82, 4.14, 2.35], [10.9, 2.7, 1.05], [1.81, 11.03, 8.25], [0.26, 1.48, 9.81], [2.31, 9.48, 6.19], [11.23, 9.03, 7.03], [2.45, 2.32, 6.8], [3.49, 4.81, 2.63], [0.64, 8.03, 4.46], [1.82, 2.04, 3.18], [9.25, 8.41, 11.56], [10.21, 6.44, 2.15], [9.62, 4.32, 8.65], [1.49, 4.38, 9.11], [6.41, 5.56, 4.05], [4.62, 5.49, 8.72], [4.01, 1.23, 4.57], [8.73, 6.85, 8.13], [4.47, 10.74, 2.45], [11.48, 4.18, 3.5], [0.48, 5.05, 0.58], [5.19, 10.1, 5.55], [7.52, 11.17, 4.06], [11.26, 11.22, 0.03], [4.03, 7.7, 4.08], [9.24, 2.04, 10.18], [9.46, 6.04, 5.49], [10.73, 10.12, 4.02], [3.99, 5.22, 5.26], [7.36, 3.96, 6.42], [6.31, 1.92, 10.24], [7.33, 2.4, 4.05], [3.95, 10.14, 11.1], [9.6, 1.85, 6.64], [4.31, 1.87, 1.85], [10.63, 6.53, 9.78], [5.69, 7.94, 7.22], [7.11, 4.48, 9.53], [6.53, 9.82, 0.59], [7.48, 11.55, 6.88], [7.77, 8.87, 5.61], [9.25, 5.03, 11.44], [9.19, 11.25, 1.83], [4.57, 7.09, 10.98], [5.5, 7.15, 2.1], [0.5, 9.01, 9.72], [5.25, 2.12, 7.25]], "Ta": [[8.37, 9.85, 0.83], [6.58, 9.89, 6.9], [1.33, 9.15, 8.04], [10.65, 4.45, 1.91], [3.31, 0.63, 2.9], [10.19, 0.43, 10.24], [5.53, 5.49, 10.48], [8.69, 5.68, 9.66], [0.9, 9.88, 4.86], [8.07, 0.98, 3.05], [4.66, 6.01, 3.48]]}}, "density": {"method": "The volume that VASP's r²SCAN+rVV10 gave after the learned potential's quench.", "known_error": "It was 4% from the measured density (root mean square) in 45 oxide glasses and dense films.", "g_per_cm3": 6.93}, "thermal_conductivity": {"method": "Calculated by the harmonic theory of Allen and Feldman, in r²SCAN+rVV10 without spin, by our plane-wave PAW DFT code. That relaxed the cell's atoms again at its volume, to 0.003 eV/Å, and found its force constants by perturbation theory, at 500 eV and Γ. They were interpolated to 4×4×4 wavevectors, with the long-ranged forces of the Born charges. A mode's diffusivity sums its couplings to the others by the heat flux, and we gave that sum's delta function a Gaussian's standard deviation of 0.88 meV, which is four spacings of the lower half of the modes. The modes have Bose–Einstein statistics, and the structure is frozen at every temperature. Anharmonicity, the long free paths of sound waves, any electrons' heat and a film's interfaces are left out.", "known_error": "It usually reads low, and it failed its check on films. For about 55 bulk oxide glasses at room temperature, it gave a median 0.8 of the measured value, and 0.65 to 1.1 for eight in ten. About a quarter of those were measured as diffusivities, which we multiplied by our own heat capacities. For 19 oxide and nitride films the median was 0.8 too, but that range was 0.5 to 1.6, and it predicted the changes between one laboratory's films no better than assuming none. In–Zn and In–Ga–Zn oxides read 0.45 to 0.75, and no oxide of Hf or Zr could be checked. Other temperatures are nearly unchecked, and the cold values can be much lower still, as Si₃N₄'s was at 100 K.", "at_300_k_w_per_m_k": 0.699, "along_x_y_and_z_at_300_k_w_per_m_k": [0.751, 0.669, 0.679], "by_temperature_w_per_m_k": {"100 K": 0.394, "150 K": 0.516, "200 K": 0.601, "250 K": 0.659, "300 K": 0.699, "400 K": 0.748, "500 K": 0.774, "600 K": 0.789}}, "dielectric_response": {"method": "Perturbation theory in r²SCAN+rVV10 by our DFT code, on a shifted 2×2×2 mesh, with the ions' part from the harmonic modes at Γ. One soft mode can dominate that part in a cell.", "known_error": "These weren't themselves checked against measurements. In 356 oxide cells both constants were a median 2% above those of a method in VASP, whose static constant erred by about 25% against measured oxides. That one was 1.6 to 1.8 times too high for five of nine films with much La or Zr, and only 0.4 to 0.6 of the four highest measured constants, those of Nb₂O₅, SrTa₂O₆, LaLuO₃ and a bismuth borate.", "electronic_dielectric_constant": 4.25, "static_dielectric_constant": 24.3, "mean_born_charges_e": {"La": 4.2, "O": -2.54, "Ta": 5.44}}, "run_times": ["r²SCAN+rVV10 relaxation, perturbation theory with a field and Allen–Feldman sums in our DFT code (101 atoms): 701 s on 16 vCPUs (AMD EPYC)."]}